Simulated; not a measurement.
{"formula": "Ta2Co2Au", "space_group": "P4/mbm", "property": "Bader charges", "method": {"name": "r²SCAN, with Bader's analysis of the density", "program": "our DFT code", "known_error": "In our tests on over 100 crystals, our DFT code's and VASP's mean charges of an element differed by 0.01 e in the median, and by about 0.3 e at most, in perchlorates, where our DFT code's match a calculation with all the electrons."}, "notes": ["A Bader charge is not an oxidation state: in a salt it's usually smaller, and in an alloy it also counts how the atoms share the space.", "Our own script averages the atoms' charges, and gives any maximum of the density on a bond between two like atoms of a non-metal or metalloid to those atoms.", "Electrons between the atoms, as in an electride, count as an atom's unless the density has a maximum there.", "The values leave out spin–orbit coupling.", "The remaining notes are on the crystal's structure and ground state.", "r²SCAN puts the magnetic metals Cr, Fe and Co too low in energy beside many of their compounds, so one that has been made can seem unstable, most of all where that element is among its competing phases.", "r²SCAN can give a metal moments that are too large, or that the real one lacks, and can choose the wrong order."], "values": {"mean_charges_e": {"Ta": 1.3, "Co": -0.83, "Au": -0.94}, "mean_basin_volumes_Å3": {"Ta": 13.4, "Co": 13.2, "Au": 19.9}}, "structure": {"cell": {"a": 6.954, "c": 3.022}, "sites": [["Ta", "4g", 0.1667, 0.6667, 0], ["Co", "4h", 0.3697, 0.8697, 0.5], ["Au", "2b", 0, 0, 0.5]], "relaxed_in": "r²SCAN", "starting_structure": "a calculated one from the Open Quantum Materials Database"}, "ground_state": {"method": "r²SCAN", "program": "our DFT code", "energy_above_hull_meV_per_atom": 31, "magnetic_order": "antiferromagnetic"}, "run_times": {"this_property": ["Our DFT code, r²SCAN single point with Bader charges (10 atoms, 550 k-points, spin-polarised): 46 s on 16 vCPUs (AMD EPYC)."]}}